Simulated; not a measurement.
{"formula": "TlCuCr4Se8", "space_group": "F-43m", "property": "electric field gradients and quadrupole couplings", "method": {"name": "r²SCAN", "program": "dft", "known_error": "In our tests on 74 crystals, none a known magnet or with a U, 83 quadrupole couplings lay typically 10% from the measured ones, but small ones can be far off, and in four salts with nearly degenerate d orbitals Fe's Mössbauer splittings were mostly 1.6 to 3 times too large."}, "notes": ["The gradients are for atoms at rest. Vzz is the tensor's principal value of largest size. A coupling is the size of eQVzz/h, for the isotope's tabulated quadrupole moment Q (Stone, IAEA, INDC(NDS)-0833, 2021). A site's number counts its element's sites in the structure's order.", "Spin–orbit coupling is left out, which can move the gradients at and beside Tl. In our tests it moved some heavy elements' by next to nothing, and Bi's in Bi₂Se₃ by over half.", "The gradients are those of the magnetic state, whose order, uneven filling of the orbitals or slight distortion can give a site a gradient or an asymmetry that the structure's symmetry forbids. Where it makes a site's atoms differ, the largest is given. An NQR line leaves out the hyperfine field of that order, which would split it.", "The remaining notes are on the crystal's structure and ground state.", "r²SCAN can give a metal moments that are too large, or that the real one lacks, and can choose the wrong order."], "caution": "Some of these results are doubtful; see the notes after them.", "structure": {"cell": {"a": 10.686}, "sites": [["Tl", "4a", 0, 0, 0], ["Cu", "4c", 0.25, 0.25, 0.25], ["Cr", "16e", 0.6203, 0.6203, 0.6203], ["Se", "16e", 0.3833, 0.3833, 0.3833], ["Se", "16e", 0.8583, 0.8583, 0.8583]], "relaxed_in": "r²SCAN", "starting_structure": "a calculated one, made by putting other elements into a structure from the Materials Project or the Crystallography Open Database and relaxing it with the learned potential PET-OMat"}, "values": {"sites": {"Tl": {"Vzz_1e21_V_per_m2": 0.0}, "Cu": {"Vzz_1e21_V_per_m2": 0.0}, "Cr": {"Vzz_1e21_V_per_m2": -1.18, "asymmetry": 0.0, "Vzz_axis": "along ⟨111⟩", "isotope": "53Cr", "quadrupole_coupling_size_MHz": 4.27, "highest_NQR_line_MHz": 2.13}, "Se1": {"Vzz_1e21_V_per_m2": 3.31, "asymmetry": 0.0}, "Se2": {"Vzz_1e21_V_per_m2": 18.7, "asymmetry": 0.0}}}, "ground_state": {"method": "r²SCAN", "program": "dft", "energy_above_hull_meV_per_atom": 17, "magnetic_order": "ferromagnetic"}, "notes_on_the_results": {"notes": ["Among the atoms of Cr, Vzz lies along 4 different directions.", "By Löwdin's projections, Cr's d orbitals hold 4.72 electrons, and dxy + dx²−y² − (dxz + dyz)/2 − dz² is −0.03, with z along the axis of Vzz. These counts move charge from anions to cations, so they compare only between sites with like neighbours, and to about 0.03 electron. A positive imbalance makes Vzz more positive, but uneven p orbitals, which aren't counted, often outweigh it.", "At Se1 and Se2, a coarser mesh of k-points may change the gradient by up to a quarter, or by 0.04 × 10²¹ V/m² where it is small.", "The remaining notes are on the crystal's structure and ground state.", "The ground state's bands, in r²SCAN, touch or overlap only slightly, and that functional can close a real gap.", "Spin–orbit coupling takes the ground state's density of states at the Fermi level from 0.07 to 0.01 per eV per atom."]}, "run_times": {"this_property": ["r²SCAN single point with electric field gradients, 2 runs (14 atoms, spin-polarised): 48 s (7×7×7 k-mesh) and 82 s (9×9×9 k-mesh) on 16 vCPUs (Intel Xeon).", "r²SCAN single point (14 atoms, 8×8×8 k-mesh, spin-polarised): 78 s on 16 vCPUs (Intel Xeon).", "Together these used 55 vCPU-minutes."]}}